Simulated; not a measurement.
{"formula": "NaAlNb(PO4)3", "space_group": "R3c", "property": "electric field gradients and quadrupole couplings", "method": {"name": "r²SCAN", "program": "dft", "known_error": "In our tests on 74 crystals, 83 quadrupole couplings of various elements lay typically 10% from the measured ones, and within 25% four times in five, though small ones can be far off."}, "notes": ["The gradients are for atoms at rest. Vzz is the tensor's principal value of largest size. A coupling is the size of eQVzz/h, for the isotope's tabulated quadrupole moment Q (Stone, IAEA, INDC(NDS)-0833, 2021). A site's number counts its element's sites in the structure's order.", "The remaining notes are on the crystal's structure and ground state.", "In a wide-gap oxide of Ti, V, Nb, Ta, Mo or W, the gap in r²SCAN is typically 0 to 15% below the measured edge of absorption, by our tests."], "structure": {"cell": {"a": 8.508, "c": 21.783}, "sites": [["Na", "6a", 0, 0, -0.0015], ["Al", "6a", 0, 0, 0.1385], ["Nb", "6a", 0, 0, 0.3514], ["P", "18b", 0.0154, 0.2933, 0.2414], ["O", "18b", 0.0213, 0.1962, 0.9054], ["O", "18b", 0.0292, 0.1982, 0.1853], ["O", "18b", 0.1553, 0.4722, 0.967], ["O", "18b", 0.1795, 0.4788, 0.2491]], "relaxed_in": "r²SCAN", "starting_structure": "a calculated one from the Materials Project"}, "values": {"sites": {"Na": {"Vzz_1e21_V_per_m2": -1.01, "asymmetry": 0.0, "isotope": "23Na", "quadrupole_coupling_size_MHz": 2.54, "highest_NQR_line_MHz": 1.27}, "Al": {"Vzz_1e21_V_per_m2": -0.063, "asymmetry": 0.0, "Vzz_axis": "along c", "isotope": "27Al", "quadrupole_coupling_size_MHz": 0.223, "highest_NQR_line_MHz": 0.067}, "Nb": {"Vzz_1e21_V_per_m2": 0.63, "asymmetry": 0.0, "isotope": "93Nb", "quadrupole_coupling_size_MHz": 4.89, "highest_NQR_line_MHz": 0.814}, "P": {"Vzz_1e21_V_per_m2": -3.57, "asymmetry": 0.51}, "O1": {"Vzz_1e21_V_per_m2": 9.21, "asymmetry": 0.21, "isotope": "17O", "quadrupole_coupling_size_MHz": 5.7, "highest_NQR_line_MHz": 1.69}, "O2": {"Vzz_1e21_V_per_m2": 10.5, "asymmetry": 0.12, "isotope": "17O", "quadrupole_coupling_size_MHz": 6.52, "highest_NQR_line_MHz": 1.95}, "O3": {"Vzz_1e21_V_per_m2": 9.11, "asymmetry": 0.06, "isotope": "17O", "quadrupole_coupling_size_MHz": 5.64, "highest_NQR_line_MHz": 1.69}, "O4": {"Vzz_1e21_V_per_m2": 9.99, "asymmetry": 0.25, "isotope": "17O", "quadrupole_coupling_size_MHz": 6.18, "highest_NQR_line_MHz": 1.83}}}, "ground_state": {"method": "r²SCAN", "program": "dft", "energy_above_hull_meV_per_atom": 0, "magnetic_order": "none"}, "notes_on_the_results": {"notes": ["By Löwdin's projections, Al's p orbital along the axis of Vzz holds 0.42 electrons, and the two across it 0.41 each on average. These counts move charge from anions to cations, so they compare only between sites with like neighbours, and to about 0.03 electron. In our tests an imbalance of under 0.2 electron followed the gradient poorly."]}, "run_times": {"this_property": ["r²SCAN single point with electric field gradients (36 atoms, 108 k-points): 18 s on 16 vCPUs (Intel Xeon).", "r²SCAN single point (36 atoms, 108 k-points): 24 s on 16 vCPUs (Intel Xeon).", "Together these used 11 vCPU-minutes."]}}